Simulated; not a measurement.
{"formula": "NiPdV2O8", "space_group": "P-3m1", "property": "refractive index and optical absorption", "method": {"name": "r²SCAN+U by independent particles, moved to HSE06's gap, without excitons, local fields, phonons or spin–orbit coupling", "program": "dft", "known_error": "We have no test on magnets, and in our tests on 54 other crystals with direct gaps over 1.2 eV, it missed the refractive index measured below the gap by 3% on average."}, "notes": ["In a magnet one shift for all transitions is crude, and those within an ion's own shell, which colour many such crystals, are missing.", "The onsets share the error of HSE06's gap. In our tests on 44 magnetic insulators of 3d metals, HSE06 missed the measured gap, mostly an edge of absorption, by 0.7 eV on average, and was usually too wide.", "The remaining notes are on the crystal's structure and ground state.", "In our tests on oxides of divalent Mn or Ni, the gap in r²SCAN with a U was mostly too narrow, by up to 1.8 eV.", "r²SCAN+U can choose the wrong magnetic order, or give one to a crystal that really has none."], "caution": "The crystal's structure or ground state is in some doubt; see the notes after the results.", "structure": {"cell": {"a": 5.577, "c": 5.512}, "sites": [["Ni", "1a", 0, 0, 0], ["Pd", "1b", 0, 0, 0.5], ["V", "2d", "1/3", "2/3", 0.1947], ["O", "2d", "1/3", "2/3", 0.9075], ["O", "6i", 0.154, 0.846, 0.2631]], "relaxed_in": "r²SCAN+U (U = 2.4 eV on Ni and 1 eV on V)", "starting_structure": "a calculated one from the Alexandria database"}, "values": {"refractive_index_at_long_wavelengths": 2.41, "electronic_permittivity": 5.83, "refractive_index_at_589_nm": 2.62, "refractive_index_at_589_nm_by_polarisation": {"across c": 2.64, "along c": 2.57}, "birefringence_at_long_wavelengths": 0.012, "birefringence_at_589_nm": 0.069, "abbe_number": null, "onset_of_direct_absorption_at_1_per_μm_eV": 2.81, "onset_above_band_gap_eV": 0.14, "onset_of_direct_absorption_at_10_per_μm_eV": 2.98, "direct_absorption_at_589_nm_per_μm": 0, "efficiency_of_an_ideal_solar_cell_0.5_μm_thick_by_direct_absorption_percent": 6.8}, "ground_state": {"method": "r²SCAN+U", "program": "dft", "energy_above_hull_meV_per_atom": 133, "magnetic_order": "ferromagnetic", "kind_of_order_is_decided_in_this_method": false}, "notes_on_the_results": {"notes": ["Every transition is moved up by 1.08 eV, which makes the least direct gap 2.73 eV, as in HSE06. The band gap in HSE06 is 2.67 eV, and without a phonon or the flip of a spin nothing is absorbed between the two.", "The transition across r²SCAN+U's least direct gap, at M, is forbidden or nearly so: its Kane energy 2|p|²/m is under 0.01 eV. The first transition at that point whose mean Kane energy is 1 eV or more lies 1.17 eV higher.", "Some polarisation reaches 1 per μm at 2.80 eV, and at 2.90 eV all of them do, a spread of 0.10 eV. By axis, it is first reached at 2.80 eV across c and 2.90 eV along c.", "Up to 10 eV, the mean ε₂, smoothed by 0.1 eV, has peaks of 8.2 at 4.0 eV, 6.8 at 5.3 eV, 8.8 at 6.4 eV and 5.5 at 7.6 eV.", "The mean index rises by 0.2209 from 656 to 486 nm, for an Abbe number of 7.3, which doesn't count, since the crystal absorbs at or near those wavelengths.", "Sunlight (AM1.5G) offers 4.3 mA/cm² above the band gap of 2.67 eV, of which a film 500 nm thick on a mirror, with no reflection at its front, absorbs 3.1 by direct transitions. With only the radiative loss of a perfect absorber with that gap, a film's efficiency would be 6.8%.", "The remaining notes are on the crystal's structure and ground state.", "The magnetic order is undecided, since the lowest states are too close to rank with confidence.", "The gap depends on the order: in r²SCAN+U and on the same k-points, another state, with opposed spins and no net moment, has a gap that is 0.08 eV wider."]}, "run_times": {"this_property": ["HSE06 single point with band energies (12 atoms, 4×4×4 k-mesh, bands at 3 k-points, spin-polarised): 37 s on 16 vCPUs (AMD EPYC).", "r²SCAN+U single point with independent-particle optics (12 atoms, 384 k-points, 110 bands, k·p interpolation between the k-points, spin-polarised): 1.7 min on 4 vCPUs (AMD EPYC).", "r²SCAN+U single point with independent-particle optics (12 atoms, 384 k-points, 1 k-point for the optics, 38 empty bands, spin-polarised): 67 s on 4 vCPUs (AMD EPYC).", "Together these used 21 vCPU-minutes."]}}